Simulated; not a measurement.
{"formula": "Sc3Mg3Zn2", "space_group": "R3m", "property": "relaxed structure and formation energy", "method": {"name": "r²SCAN", "program": "dft", "known_error": "On alloys and other crystals with few anions or none in our tests, it missed measured formation enthalpies by 0.05 eV per atom and volumes by 1.5% on average."}, "notes": ["A learned potential took the relaxation's first steps, and DFT finished it. No distortion of lower symmetry was looked for, except any that an order of spins or orbitals brings, so the crystal may be unstable against one.", "The hull is built from a list of measured and predicted phases of these elements, in the same method. Most of those were relaxed by a learned potential and then loosely by DFT, which in a few left the potential's cell as it was.", "In our tests the cohesive energies of 22 transition metals missed by 0.4 eV per atom on average, and a compound carries its elements' errors in proportion.", "The states at the Fermi level are averaged over about 0.1 eV.", "A label such as Sc1 counts that element's sites, in the structure's order.", "Our list of phases has no other structure of this formula, so none was compared."], "structure": {"cell": {"a": 4.837, "c": 23.913}, "sites": [["Sc", "3a", 0, 0, 0], ["Sc", "3a", 0, 0, 0.2482], ["Sc", "3a", 0, 0, 0.4994], ["Mg", "3a", 0, 0, 0.1238], ["Mg", "3a", 0, 0, 0.6257], ["Mg", "3a", 0, 0, 0.7503], ["Zn", "3a", 0, 0, 0.372], ["Zn", "3a", 0, 0, 0.8757]], "relaxed_in": "r²SCAN", "before_relaxation": {"source": "a calculated one from the Alexandria database", "space_group": "R3m", "cell": {"a": 4.856, "c": 23.984}, "sites": [["Sc", "3a", 0, 0, 0], ["Sc", "3a", 0, 0, 0.2485], ["Sc", "3a", 0, 0, 0.4996], ["Mg", "3a", 0, 0, 0.1239], ["Mg", "3a", 0, 0, 0.6255], ["Mg", "3a", 0, 0, 0.7501], ["Zn", "3a", 0, 0, 0.3723], ["Zn", "3a", 0, 0, 0.8761]]}}, "values": {"formation_energy_eV_per_atom": -0.156, "energy_above_hull_meV_per_atom": 64, "cohesive_energy_eV_per_atom": 2.68, "band_gap_eV": 0.0, "states_at_fermi_level_per_eV_per_atom": 0.65, "unenhanced_sommerfeld_coefficient_mJ_per_K2_per_mol_of_atoms": 1.52, "density_g_per_cm3": 3.48, "volume_Å3_per_atom": 20.19, "magnetic_order": "none", "dimensions_of_bonding": 3, "is_polar": true, "nearest_neighbours_Å": {"Sc–Zn": 2.94, "Mg–Mg": 2.95, "Sc–Mg": 2.96}, "neighbours": {"Sc1": "4 Zn (3 at 2.94 and 1 at 2.97 Å), 7 Mg (4 at 2.96 and 3 at 3.44 Å) and 3 Sc at 3.46 Å", "Sc2": "4 Zn (3 at 2.95 and 1 at 2.96 Å), 4 Mg (1 at 2.97 and 3 at 2.99 Å) and 6 Sc (3 at 3.41 and 3 at 3.46 Å)", "Sc3": "7 Mg (3 at 2.97, 1 at 3.02 and 3 at 3.42 Å), 4 Zn (3 at 2.98 and 1 at 3.05 Å) and 3 Sc at 3.41 Å", "Mg1": "3 Mg at 2.95 Å, 5 Sc (1 at 2.96 and 4 at 2.97 Å) and 6 Zn at 3.46 Å", "Mg2": "7 Sc (3 at 2.96, 3 at 2.99 and 1 at 3.02 Å), 1 Mg at 2.98 Å and 6 Zn (3 at 3.38 and 3 at 3.43 Å)", "Mg3": "4 Mg (3 at 2.95 and 1 at 2.98 Å), 4 Zn (3 at 2.99 and 1 at 3.00 Å) and 6 Sc (3 at 3.42 and 3 at 3.44 Å)", "Zn1": "5 Sc (3 at 2.94, 1 at 2.96 and 1 at 3.05 Å) and 9 Mg (3 at 2.99, 3 at 3.38 and 3 at 3.46 Å)", "Zn2": "7 Sc (3 at 2.95, 1 at 2.97 and 3 at 2.98 Å) and 7 Mg (1 at 3.00, 3 at 3.43 and 3 at 3.46 Å)"}, "lowest_mixture_of_other_formulas": [{"formula": "ScMg3", "space_group": "P6_3/mmc", "share_of_atoms": 0.5, "formation_energy_eV_per_atom": -0.033, "structure_is_from": "the Materials Project"}, {"formula": "ScZn", "space_group": "Pm-3m", "share_of_atoms": 0.5, "formation_energy_eV_per_atom": -0.407, "structure_is_from": "the Materials Project"}], "energy_above_that_mixture_meV_per_atom": 64}, "notes_on_the_results": {"notes": ["The formation energy is relative to hcp Sc (ferromagnetic in r²SCAN, unlike the real metal; the moments lower it by about 40 meV per atom), hcp Mg and hcp Zn.", "No lower state came from starting with parallel or opposed spins."]}, "run_times": {"relaxation_and_ground_state": ["The learned potential PET-MAD, first guess at the structure, which DFT may not use (8 atoms): 13 s on 4 vCPUs (AMD EPYC).", "r²SCAN single point, 8 runs (8 atoms): from 8 s (242 k-points, light settings) to 2.0 min (242 k-points, spin-polarised, light settings) on 4 vCPUs (AMD EPYC), summing to 5.8 min.", "r²SCAN single point, 4 runs (16 atoms, spin-polarised, light settings): from 46 s (121 k-points) to 94 s (128 k-points) on 16 vCPUs, summing to 4.4 min.", "r²SCAN relaxation (8 atoms, 256 k-points, 5 steps): 45 s on 4 vCPUs (AMD EPYC).", "r²SCAN single point with band energies (8 atoms, 256 k-points, bands at 154 k-points): 14 s on 16 vCPUs (AMD EPYC).", "Together these used 1.7 vCPU-hours."]}}